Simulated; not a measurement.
{"formula": "NpS3", "space_group": "P2_1/m", "property": "relaxed structure and formation energy", "method": {"name": "r²SCAN+rVV10", "program": "dft", "known_error": "On compounds of Pa to Cm in our tests, with or without rVV10, it missed over 50 measured formation enthalpies by 0.07 to 0.08 eV per atom and 147 volumes by 2.2% on average."}, "notes": ["The hull is built from a list of measured and predicted phases of these elements, in the same method. Most of those were relaxed by a learned potential and then loosely by DFT, which in a few left the potential's cell as it was.", "In our tests the cohesive energies of Th to Cm missed by up to 1 eV per atom.", "A label such as S1 counts that element's sites, in the structure's order.", "The formation energy is relative to α-Np and orthorhombic S₈.", "A partly filled 5f shell has several states in r²SCAN, and a calculation can end in one that is up to 0.1 eV per atom above the lowest, with another gap and another ranking of the magnetic orders.", "The moments on neptunium are the spins alone, without the orbital moment, which opposes the spin and is usually as large or larger. The real moments on neptunium, and their order, may be quite different, or they may vanish.", "Neptunium has no stable isotope, so this crystal is radioactive.", "r²SCAN+rVV10 can give a metal moments that are too large, or that the real one lacks, and can choose the wrong order."], "caution": "Some of these results are doubtful; see the notes after them.", "values": {"formation_energy_eV_per_atom": -1.421, "energy_above_hull_meV_per_atom": 0, "cohesive_energy_eV_per_atom": 4.96, "band_gap_eV": 0.0, "states_at_fermi_level_per_eV_per_atom": 0.04, "unenhanced_sommerfeld_coefficient_mJ_per_K2_per_mol_of_atoms": 0.1, "density_g_per_cm3": 5.84, "volume_Å3_per_atom": 23.69, "magnetic_order": "ferromagnetic", "kind_of_order_is_decided_in_this_method": false, "net_moment_μB_per_formula_unit": 3.0, "formation_energy_with_spin_orbit_eV_per_atom": -1.406, "band_gap_with_spin_orbit_eV": 0.0, "states_at_fermi_level_with_spin_orbit_per_eV_per_atom": null, "dimensions_of_bonding": 2, "is_polar": false, "nearest_neighbours_Å": {"S–S": 2.06, "Np–S": 2.76}, "neighbours": {"Np": "8 S at 2.76 to 2.81 Å", "S1": "1 S at 2.06 Å and 2 Np at 2.76 Å", "S2": "1 S at 2.06 Å and 2 Np at 2.77 Å", "S3": "4 Np (2 at 2.76, 1 at 2.79 and 1 at 2.81 Å)"}, "lowest_mixture_of_other_formulas": [{"formula": "Np2S5", "space_group": "Pbcn", "share_of_atoms": 0.875, "formation_energy_eV_per_atom": -1.608, "structure_is_from": "the Materials Project"}, {"formula": "S", "share_of_atoms": 0.125}], "energy_above_that_mixture_meV_per_atom": -14}, "structure": {"cell": {"a": 5.351, "b": 4.005, "c": 8.919, "beta": 97.42}, "sites": [["Np", "2e", 0.217, 0.25, 0.3459], ["S", "2e", 0.0201, 0.25, 0.8313], ["S", "2e", 0.637, 0.25, 0.839], ["S", "2e", 0.7361, 0.25, 0.4392]], "relaxed_in": "r²SCAN+rVV10", "before_relaxation": {"source": "a guess, made by putting other elements into another crystal's structure, and relaxing or resizing it with learned potentials", "space_group": "P2_1/m", "cell": {"a": 5.403, "b": 3.96, "c": 9.435, "beta": 97.3}, "sites": [["Np", "2e", 0.217, 0.25, 0.3536], ["S", "2e", 0.0141, 0.25, 0.8193], ["S", "2e", 0.6329, 0.25, 0.821], ["S", "2e", 0.7369, 0.25, 0.443]]}}, "notes_on_the_results": {"notes": ["DFT reaches this structure both by itself and after a learned potential has taken the relaxation's first steps. No distortion of lower symmetry was looked for, except any that an order of spins or orbitals brings, so the crystal may be unstable against one.", "The values with spin–orbit coupling rest on a further run, with no atom moved and the spins started along c. All the others leave it out. With Pa to Cm we haven't tested the coupling's effect on the formation energy against measurement, and it can differ much between functionals and between programs. The states vary steeply with energy near the Fermi level, so their average can be far from the density at that level itself.", "The states at the Fermi level are averaged over about 0.1 eV. Its bands overlap so little that this average may be what gives it most of them, so they and the Sommerfeld coefficient are only rough.", "Another state ties with parallel spins, which are shown by convention.", "Through its 8 S, Np shares faces with 2 Np, edges with 4 Np, and corners with 2 Np.", "The strongest bonds, judged by their lengths, form layers, and the shortest contact between those is S–S at 3.64 Å.", "Another structure of this formula, one from Alexandria in space group Cmcm, lies 8 meV per atom above the crystal.", "The magnetic order is undecided, since the lowest states are too close to rank with confidence.", "Any gap is under 0.05 eV, as the valence and conduction bands touch or nearly do. r²SCAN puts the filled 5f levels of neptunium too high and the empty ones too low, which can close a gap, and then makes its magnetic order unreliable.", "With spin–orbit coupling it has no gap, as the valence and conduction bands, of both spins together, touch.", "Its bands, in r²SCAN+rVV10, touch or overlap only slightly, and that functional can close a real gap."]}, "run_times": {"relaxation_and_ground_state": ["The learned potential PET-OMat, first guess at the structure, which DFT may not use (8 atoms): 9 s on 4 vCPUs (Intel Xeon).", "r²SCAN+rVV10 single point, 3 runs (8 atoms): from 40 s (252 k-points, light settings) to 2.7 min (48 k-points, spin-polarised) on 4 vCPUs (AMD EPYC), summing to 4.1 min.", "r²SCAN+rVV10 single point, 15 runs (spin-polarised, light settings): from 19 s (8 atoms, 256 k-points) to 9.3 min (32 atoms, 72 k-points) on 16 vCPUs (AMD EPYC), summing to 22 min.", "r²SCAN+rVV10 relaxation, 5 runs (spin-polarised): from 43 s (8 atoms, 80 k-points, 5 steps) to 4.0 min (8 atoms, 210 k-points, 12 steps) on 16 vCPUs (AMD EPYC), summing to 9.1 min.", "r²SCAN+rVV10 single point with band energies, 4 runs (8 atoms, 432 k-points, spin-polarised): from 31 s (bands at 29 k-points) to 84 s (bands at 333 k-points) on 16 vCPUs (AMD EPYC), summing to 4.0 min.", "r²SCAN+rVV10 single point with density of states (8 atoms, 108 k-points, 864-point k-mesh for the density of states, spin-polarised): 25 s on 16 vCPUs (AMD EPYC).", "r²SCAN+rVV10+SOC single point with density of states (8 atoms, 108 k-points, 864-point k-mesh for the density of states): 2.5 min on 16 vCPUs (Intel Xeon).", "r²SCAN+rVV10+SOC single point with band energies (8 atoms, 108 k-points, bands at 22 k-points): 88 s on 16 vCPUs (AMD EPYC).", "Together these used 11 vCPU-hours."]}}